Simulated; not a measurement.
{"formula": "LaYZn2As2O2", "space_group": "P4mm", "property": "point defect", "of": {"defect": "C on As's site", "site": ["As", "1b", 0.5, 0.5, 0.8042]}, "method": {"name": "r²SCAN supercell at one k-point, searched from several starting structures in PBEsol, corrected for its size, and set against HSE06's band edges", "program": "VASP 6.6.1, with our DFT code for the band edges and the permittivity, and pydefect 0.10.1 for the correction", "known_error": "Twenty-four acceptors' levels were 0.26 eV from measured ones on average, and mostly too deep; formation energies were 0.5 eV off for Schottky and Frenkel pairs, nearly all in halides, and a like calculation of neutral oxygen vacancies was 0.8 eV off."}, "notes": ["Charges from +1 to −1 were calculated, in a supercell of 64 atoms whose images lie 11.4 Å apart. There, at one mean-value k-point, away from Γ, VASP relaxed nine defect structures with PBEsol, and then, with r²SCAN, the best at each charge that the defect held. A relaxation stops, often at its first step in the second functional, once it is predicted to gain under 4 meV more in the first or 8 meV in the second, and that gain is counted. One that runs out of steps may have up to 50 meV left. The size correction (after Kumagai and Oba) uses a static permittivity of 19 to 28 by axis. Of two sites it is on the one that is lowest at a charge of −1, by 0.10 eV in PBEsol. Its other charges were started only there, and on another site its levels may differ.", "O₂ is taken as no richer than at 1000 K and 1 bar, and all else is at 0 K.", "Only the nearest neighbours are listed, so longer bonds may be left out.", "The remaining notes are on the crystal's structure and ground state.", "The gap in r²SCAN is typically 20 to 30% too narrow, by our tests."], "caution": "Some of these results are doubtful; see the notes after them.", "structure": {"cell": {"a": 4.014, "c": 9.005}, "sites": [["La", "1a", 0, 0, 0], ["Y", "1b", 0.5, 0.5, 0.2555], ["Zn", "2c", 0.5, 0, 0.6294], ["As", "1a", 0, 0, 0.456], ["As", "1b", 0.5, 0.5, 0.8042], ["O", "2c", 0.5, 0, 0.1415]], "relaxed_in": "r²SCAN", "starting_structure": "a calculated one from the Open Quantum Materials Database"}, "values": {"host_band_gap_eV": 1.57, "stable_charges": [0, -1], "transition_levels": [{"charges": "0/-1", "above_valence_band_eV": 0.01, "below_conduction_band_eV": 1.56, "kind": "shallow acceptor"}], "formation_energy_with_fermi_level_at_valence_band_top_eV": {"0": 3.59, "-1": 3.6}, "formation_energy_with_fermi_level_in_mid_gap_eV": 2.81, "growth_for_these_energies": {"favours_the_defect": "most", "chemical_potentials_from_elements_at_0_K_eV": {"C": 0.0, "As": -0.68}, "in_equilibrium_with": ["the phases into which the crystal would decompose, in its place", "elemental C", "solid LaZnAsO from the Materials Project", "solid YZnAsO from the Materials Project", "solid YAs from the Materials Project", "solid LaZn₁₃ from the Materials Project", "solid Y₂O₃ from the Materials Project"]}}, "ground_state": {"method": "r²SCAN", "program": "our DFT code", "energy_above_hull_meV_per_atom": 10, "magnetic_order": "none"}, "notes_on_the_results": {"notes": ["Aligned by the mean electrostatic potential, HSE06's valence-band top lies 0.22 eV below r²SCAN's, and its conduction-band bottom 0.21 eV above r²SCAN's, whose gap is 1.14 eV with the supercell's settings. Unless it is said below, a deep level stays put while those edges move, so its depth changes by that edge's shift.", "The level (0/−1) is shallow: no deeper state of its hole was found by a search that began in PBEsol, and a hydrogen-like model with a calculated band mass of 0.63 free-electron masses binds it by roughly 0.014 eV.", "At a charge of −1, it has 4 Zn at 2.15 Å and 4 La at 3.35 to 3.39 Å, where As had 4 Zn at 2.55 Å and 4 La at 3.34 Å.", "These energies put the crystal 10 meV per atom above its competing phases of other formulas, which is within the functional's error, so it is taken as level with them, which narrows the chemical potentials' range or fixes them.", "With the Fermi level at the valence-band top, the formation energy is 8.21 eV at a charge of +1. By these runs that charge is never stable, and in a larger cell the defect may not keep it."]}, "run_times": {"this_property": ["Our DFT code, r²SCAN single point (8 atoms, 64 k-points): 22 s on 4 vCPUs (Intel Xeon).", "Our DFT code, HSE06 single point with band energies (8 atoms, 147 k-points, bands at 1 k-point): 1.8 min on 16 vCPUs (Intel Xeon).", "Our DFT code, r²SCAN single point with band energies (8 atoms, 128 k-points, bands at 4 k-points): 14 s on 4 vCPUs (Intel Xeon).", "Our DFT code, r²SCAN DFPT Γ-point phonons, permittivity and Born charges with their ground state (8 atoms, 144 k-points, 486-point k-mesh for the density and further k-points of its own for the field's response): 90 s on 16 vCPUs (Intel Xeon).", "pydefect, finite-size charge corrections, 8 runs: 1 to 3 s each on 4 vCPUs, summing to 11 s.", "Its runs, timed or not, include those on the perfect crystal, and any on an element, but not those behind its hull of competing phases."]}}